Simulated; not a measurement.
{"formula": "Al8SbAs7", "space_group": "F-43m", "property": "band gap's change with temperature", "method": {"name": "the non-adiabatic theory of Allen, Heine and Cardona, with r²SCAN's electrons and harmonic phonons from displaced atoms in a supercell, and a learned potential's thermal expansion", "program": "VASP 6.6.1, with our DFT code for the Born charges, the electronic permittivity and the expansion's effect on the gap; UPET 0.3.1 for the learned potentials; phonopy 4.13.0 to test the phonons; and our own scripts for the force constants, the longest polar waves, Fröhlich's estimate and the expansion", "known_error": "In our tests on tetrahedral group IV, III–V and II–VI semiconductors, 12 slopes near 300 K were typically 12% off measurement, mostly too gentle, and 15 zero-point shifts 40% off (most against the values in Miglio et al., arXiv:2011.12765), mostly too large in size, but other crystals may err far more: in LiH the method missed nearly all of the gap's measured fall from 0 to 300 K."}, "notes": ["Each shift, and each change of the cell, is from the static crystal, whose atoms are at rest. A band edge's shift is positive upward in energy. The edges' wave vectors are the ground state's, and a real or warm crystal may order its valleys otherwise. Excitons, spin–orbit coupling and the phonons' anharmonicity are left out.", "The thermal expansion is by the quasi-harmonic approximation to first order, in the learned potential PET-OMAD, on a structure that the potential relaxed and DFT didn't. Its strains are put on the cell that is given, and DFT gives their effect on the gap.", "Such potentials' expansions are typically 10 to 20% off measurement, and sometimes far more.", "The phonons were calculated in one supercell, of 64 atoms and with one wave vector for its electrons, and interpolated to a mesh of 10×10×10, with a correction for longer polar waves.", "The interpolation has the atoms' dipoles but not their quadrupoles, which overstates the piezoelectric coupling to sound, and can steepen the gap's fall by a few hundredths of a meV/K.", "With Sb, spin–orbit coupling can change an edge and its shift.", "Fröhlich's binding, αħω, is what the field of the polar phonons alone would give a carrier at its band edge, and is only for comparison. Its mass is the square of the mean of √m over directions and over the edge's bands, a polar phonon's energy from the edge.", "The gap at 300 K is the ground state's gap without spin–orbit coupling plus the shift, so it has that gap's error.", "The remaining notes are on the crystal's structure and ground state.", "The gap in r²SCAN is typically 20 to 30% too narrow, by our tests.", "With spin–orbit coupling a gap in r²SCAN is usually too narrow, so it needn't be nearer the real one than the gap without."], "values": {"slope_at_300_K_meV_per_K": -0.36, "zero_point_shift_meV": -69, "shift_at_300_K_meV": -144, "change_from_0_to_300_K_meV": -75, "band_gap_at_300_K_in_r²SCAN_eV": 1.24, "by_vibrations_at_a_fixed_lattice": {"slope_at_300_K_meV_per_K": -0.37, "zero_point_shift_meV": -76, "shift_at_300_K_meV": -152}, "by_thermal_expansion": {"slope_at_300_K_meV_per_K": 0.01, "zero_point_shift_meV": 7, "shift_at_300_K_meV": 8}, "valence_edge_at_a_fixed_lattice": {"slope_at_300_K_meV_per_K": 0.22, "zero_point_shift_meV": 42, "shift_at_300_K_meV": 90}, "conduction_edge_at_a_fixed_lattice": {"slope_at_300_K_meV_per_K": -0.15, "zero_point_shift_meV": -34, "shift_at_300_K_meV": -62}, "frohlich_coupling": {"hole": 0.26, "electron": 0.19}, "frohlich_binding_meV": {"hole": 13, "electron": 9}, "frohlich_mass_m_e": {"hole": 0.52, "electron": 0.27}, "mean_electronic_permittivity": 8.5, "mean_static_permittivity": 10.5, "mean_polar_phonon_meV": 48, "mean_phonon_meV": 29, "rms_displacement_along_one_axis_pm": {"Al": {"0 K": 5.2, "300 K": 9.1}, "As": {"0 K": 4.1, "300 K": 8.4}, "Sb": {"0 K": 3.8, "300 K": 8.7}}, "volume_change_in_a_learned_potential_percent": {"0 K": 0.44, "300 K": 0.5}}, "structure": {"cell": {"a": 11.485}, "sites": [["Al", "16e", 0.13, 0.13, 0.13], ["Al", "16e", 0.6246, 0.6246, 0.6246], ["Sb", "4a", 0, 0, 0], ["As", "4b", 0.5, 0.5, 0.5], ["As", "24g", 0.5004, 0.25, 0.25]], "relaxed_in": "r²SCAN", "starting_structure": "an ordered model of a disordered alloy, made by putting other elements into a structure from the Materials Project or the Crystallography Open Database and relaxing it with the learned potential PET-OMat"}, "ground_state": {"method": "r²SCAN", "program": "our DFT code", "energy_above_hull_meV_per_atom": 20, "band_gap_eV": 1.38, "band_gap_with_spin_orbit_eV": 1.26, "magnetic_order": "none"}, "notes_on_the_results": {"notes": ["A second learned potential, PET-MAD, gives its own expansion, likewise of a structure that it relaxed, which moves the gap by +7 meV at 0 K and +10 meV at 300 K, with a slope of +0.020 meV/K.", "Halving that mesh moves the shifts at 0 and 300 K by 8 and 6 meV, and the slope by 0.01 meV/K.", "In VASP's runs for the vibrations, the gap between the wave vectors of the ground state's edges is 1.36 eV before any shift."]}, "run_times": {"this_property": ["Our DFT code, r²SCAN single point, 8 runs (16 atoms): from 10 s (4×4×4 k-mesh) to 13 s (5×5×5 k-mesh) on 4 vCPUs, summing to 94 s.", "Our DFT code, r²SCAN DFPT permittivity and Born charges with their ground state (16 atoms, 4×4×4 k-mesh, 4×4×4 k-mesh for the density and further k-points of its own for the field's response): 18 s on 16 vCPUs (AMD EPYC).", "The learned potential PET-OMAD, relaxation, and quasi-harmonic phonons in supercells (16-atom unit cell): 58 s on 4 vCPUs (AMD EPYC).", "Our DFT code, r²SCAN single point with band energies, 7 runs (16 atoms, 3×3×3 k-mesh, bands at 8 k-points): 9 to 11 s each on 4 vCPUs (AMD EPYC), summing to 71 s.", "The learned potential PET-MAD, relaxation, and quasi-harmonic phonons in supercells (16-atom unit cell): 64 s on 4 vCPUs (AMD EPYC)."]}}